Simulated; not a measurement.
{"formula": "RbPaTe2Cl", "space_group": "P2_1/m", "property": "orbital make-up of the electronic states", "method": {"name": "r²SCAN+rVV10, with Löwdin's projections of the states", "program": "our DFT code", "known_error": "In our tests on 61 crystals, our DFT code and VASP agreed within 0.05 eV on a centre and 1 point on a share nine times in ten, but another choice of orbitals often changes a share by 10 to 60% of itself, and typically moves a centre by 0.1 eV, or by 0.3 for an early metal's d and 0.7 for a metal's p."}, "notes": ["Our DFT code projects the states on free atoms' orbitals, made orthogonal by Löwdin's method, and our own script averages over energy, so counts and shares are approximate.", "A shell's centre is the mean energy of the middle 80% of its filled states, over all its element's atoms, and its marks are the means around their 10% and 90% points. Its count includes its share of the bonds, so a formally empty shell has one too.", "Energies are from the valence-band top, and states are counted down to −12 eV, or −17 for Rb 4p, Pa 6d, Te 5s, Te 5p and Cl 3p. A shell may have gaps between its marks, so its centre is a mean and needn't be a level. Weight in a distant band can pull a mark far out, and the centre too.", "In reality the 5f states of Pa are much changed by spin–orbit coupling and by correlation, which are left out, so their figures are only a rough guide.", "The shares of the highest filled and the lowest empty state are means over any states that are degenerate with them. Those within 0.3 eV can differ, since a flatter band nearby can outweigh that state.", "The rest of the states lies in shells that aren't named, such as most elements' outer s, or in no orbital, as between the atoms. Most metals' empty p shells aren't projected on, so their neighbours' counts and shares take in part of that weight.", "The d shell of Pa is wide enough to take in part of the neighbours' states, so its weight in the filled states can be too high.", "These states are calculated without spin–orbit coupling, which would split Rb 4p and Te 5p.", "The remaining notes are on the crystal's structure and ground state.", "Few compounds of Pa have been made, so a missing competing phase is likelier than usual.", "A partly filled 5f shell has several states in r²SCAN, and a calculation can end in one that is up to 0.1 eV per atom above the lowest, with another gap and another ranking of the magnetic orders.", "r²SCAN puts the filled 5f levels of protactinium too high and the empty ones too low, so the real gap may be much wider than r²SCAN's.", "With spin–orbit coupling a gap in r²SCAN+rVV10 is usually too narrow, so it needn't be nearer the real one than the gap without.", "r²SCAN+rVV10 can choose the wrong magnetic order, or give one to a crystal that really has none."], "caution": "The crystal's structure or ground state is in some doubt; see the notes after the results.", "values": {"filled_shells": {"Rb 4p": {"electrons_per_atom": 6.0, "centre_eV": -11.56, "lower_mark_eV": -11.7, "upper_mark_eV": -11.3}, "Pa 6d": {"electrons_per_atom": 2.4, "centre_eV": null, "lower_mark_eV": null, "upper_mark_eV": -1.8}, "Pa 5f": {"electrons_per_atom": 1.8, "centre_eV": -0.78, "lower_mark_eV": -3.0, "upper_mark_eV": 0.0}, "Te 5s": {"electrons_per_atom": 1.7, "centre_eV": -10.64, "lower_mark_eV": -11.3, "upper_mark_eV": -9.7}, "Te 5p": {"electrons_per_atom": 4.5, "centre_eV": -2.23, "lower_mark_eV": -3.4, "upper_mark_eV": -1.4}, "Cl 3p": {"electrons_per_atom": 5.4, "centre_eV": -4.36, "lower_mark_eV": -4.9, "upper_mark_eV": -3.6}}, "shares_within_0.3_eV_of_the_valence_band_top_percent": {"Pa 5f": 99}, "shares_within_0.3_eV_of_the_conduction_band_bottom_percent": {"Pa 5f": 82, "Pa 6d": 11, "Te 5p": 4, "Cl 3p": 1, "Te 5s": 1, "the rest": 3}, "shares_of_the_highest_filled_state_percent": {"Pa 5f": 99}, "shares_of_the_lowest_empty_state_percent": {"Pa 5f": 82, "Pa 6d": 12, "Te 5p": 3, "the rest": 2}}, "structure": {"cell": {"a": 9.254, "b": 4.501, "c": 9.688, "beta": 106.24}, "sites": [["Rb", "2e", 0.2087, 0.25, 0.304], ["Pa", "2e", 0.3371, 0.25, 0.8132], ["Te", "2e", 0.6248, 0.25, 0.3832], ["Te", "2e", 0.6876, 0.25, 0.9672], ["Cl", "2e", 0.0431, 0.25, 0.7052]], "relaxed_in": "r²SCAN+rVV10", "starting_structure": "a calculated one from the Alexandria database"}, "ground_state": {"method": "r²SCAN+rVV10", "program": "our DFT code", "energy_above_hull_meV_per_atom": 23, "magnetic_order": "antiferromagnetic"}, "notes_on_the_results": {"notes": ["Part of Pa 6d lies far down, among the s bands, which pull its lower mark down to −11.2 eV, and can pull its centre too, which comes out at −4.00 eV, so neither is given as a value.", "The highest energy at which Rb 4p holds most of the states is −11.43 eV, and the next band begins 0.20 eV above that.", "The remaining notes are on the crystal's structure and ground state.", "The crystal's relaxation moved far from the starting structure.", "The ground state's moments on protactinium are the spins alone, without the orbital moments that spin–orbit coupling brings. The real moments on protactinium, and their order, may be quite different, or they may vanish."]}, "run_times": {"this_property": ["Our DFT code, r²SCAN+rVV10 single point with density of states (20 atoms, 4×4×4 k-mesh, 252-point k-mesh for the density of states, spin-polarised): 10 min on 16 vCPUs (AMD EPYC)."]}}